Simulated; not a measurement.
{"formula": "Ba2PdPt4Ge3", "space_group": "P-4m2", "property": "electric field gradients and quadrupole couplings", "method": {"name": "r²SCAN", "program": "our DFT code", "known_error": "These runs use's own PAW data, which differ from the ground state's."}, "notes": ["The gradients are for atoms at rest. Vzz is the tensor's principal value of largest size. A coupling is the size of eQVzz/h, for the isotope's tabulated quadrupole moment Q (Stone, IAEA, INDC(NDS)-0833, 2021). A site's number counts its element's sites in the structure's order.", "Spin–orbit coupling is left out, which can move the gradients at and beside Pt. In our tests it moved some heavy elements' by next to nothing, and Bi's in Bi₂Se₃ by over half."], "caution": "Some of these results are doubtful; see the notes after them.", "values": {"sites": {"Ba": {"Vzz_1e21_V_per_m2": -1.93, "asymmetry": 0.33, "isotope": "137Ba", "quadrupole_coupling_size_MHz": 11.0, "highest_NQR_line_MHz": 5.6}, "Pd": {"Vzz_1e21_V_per_m2": -0.27, "asymmetry": 0.0, "isotope": "105Pd", "quadrupole_coupling_size_MHz": 4.31, "highest_NQR_line_MHz": 1.29}, "Pt1": {"Vzz_1e21_V_per_m2": 14.0, "asymmetry": 0.0, "Vzz_axis": "along c"}, "Pt2": {"Vzz_1e21_V_per_m2": 15.9, "asymmetry": 0.0, "Vzz_axis": "along c"}, "Pt3": {"Vzz_1e21_V_per_m2": -11.5, "asymmetry": 0.29, "Vzz_axis": "along c (towards a neighbouring Ge)"}, "Ge1": {"Vzz_1e21_V_per_m2": -6.36, "asymmetry": 0.0, "isotope": "73Ge", "quadrupole_coupling_size_MHz": 30.1, "highest_NQR_line_MHz": 5.02}, "Ge2": {"Vzz_1e21_V_per_m2": -4.09, "asymmetry": 0.31, "isotope": "73Ge", "quadrupole_coupling_size_MHz": 19.4, "highest_NQR_line_MHz": 3.2}}}, "structure": {"cell": {"a": 4.493, "c": 10.341}, "sites": [["Ba", "2g", 0, 0.5, 0.243], ["Pd", "1a", 0, 0, 0], ["Pt", "1c", 0.5, 0.5, 0.5], ["Pt", "1d", 0, 0, 0.5], ["Pt", "2g", 0, 0.5, 0.8604], ["Ge", "1b", 0.5, 0.5, 0], ["Ge", "2g", 0, 0.5, 0.618]], "relaxed_in": "r²SCAN", "starting_structure": "a calculated one from the Alexandria database"}, "ground_state": {"method": "r²SCAN", "program": "our DFT code", "energy_above_hull_meV_per_atom": 91, "magnetic_order": "none"}, "notes_on_the_results": {"notes": ["By Löwdin's projections in our DFT code, Pt1's d orbitals hold 9.02 electrons, and dxy + dx²−y² − (dxz + dyz)/2 − dz² is −0.07, with z along the axis of Vzz; Pt2's d orbitals hold 9.03 electrons, and dxy + dx²−y² − (dxz + dyz)/2 − dz² is −0.08, with z along the axis of Vzz; Pt3's d orbitals hold 9.05 electrons, and dxy + dx²−y² − (dxz + dyz)/2 − dz² is +0.08, with z along the axis of Vzz. These counts move charge from anions to cations, so they compare only between sites with like neighbours, and to about 0.03 electron. A positive imbalance makes Vzz more positive, but uneven p orbitals, which aren't counted, often outweigh it.", "The gradient at Pd, Pt1, Pt2 and Pt3 is what is left of large parts that cancel. In our repeats of gradients over 0.3 × 10²¹ V/m² that passed our other checks, our DFT code's and VASP's sizes differed by over a quarter at 3 of 36 sites of Pd.", "At Ba, Pd, Ge1 and Ge2, a coarser mesh of k-points may change the gradient by up to a quarter, or by 0.04 × 10²¹ V/m² where it is small.", "We haven't compared a gradient at Pt1, Pt2 and Pt3 with measurement, so the known error doesn't cover it."]}, "run_times": {"this_property": ["Our DFT code, r²SCAN single point with electric field gradients (10 atoms, 1,960 k-points): 3.8 min on 4 vCPUs (Intel Xeon).", "Our DFT code, r²SCAN single point with electric field gradients on a coarser k-mesh as a check (10 atoms, 864 k-points): 84 s on 4 vCPUs (Intel Xeon).", "Our DFT code, r²SCAN single point (10 atoms, 432 k-points): 57 s on 4 vCPUs (AMD EPYC).", "Together these used 24 vCPU-minutes."]}}